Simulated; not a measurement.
{"formula": "AgSbS2", "space_group": "C2/c", "property": "phonon spectrum", "method": {"name": "harmonic phonons by finite displacements in r²SCAN", "program": "The DFT code for the forces and phonopy 4.13 for the interpolation, with our own scripts for the force constants and sums", "known_error": "In our tests of r²SCAN on insulators without moments, the highest optical frequency at Γ, without any longitudinal shift, was typically 1.3% from the measured one (91 crystals) and the entropy at 298 K 1.2% (62), with nine in ten within about 6 and 4%, but one soft polar mode was 30% too low."}, "notes": ["The force constants are from frozen waves at 6 distinct wavevectors, on a superlattice that is at least 9 Å across.", "The LO–TO splitting is from Born charges and ε∞ found by perturbation theory with r²SCAN.", "The optical frequencies at Γ are without the shift of the longitudinal modes.", "The sums over the modes are given whether or not the crystal survives to each temperature, and leave out anharmonicity and thermal expansion.", "On a superlattice under 10 Å across the displacements at 0 K may be off by 5% or more.", "An instability between the calculated wavevectors could be missed, as could a weak one to a uniform strain.", "The Debye temperature is that of a Debye spectrum with the same mean frequency, and can lie far from the usual one, which rests on the sound waves.", "The dispersion's lines are in the reciprocal axes of the conventional cell, and run from Γ up to the wave that doubles the primitive cell. A point with * is interpolated, which is least sure for the lowest branches, and can make a real mode imaginary. At ζ = 0 the longitudinal modes have their shift for that direction. On a superlattice under 10 Å across, a low mode with * can be off by half or more, as one was in our test of HfVGe. Here the interpolation may well make the lowest modes too soft.", "Wavevectors q are in the reciprocal axes of the conventional cell.", "The values leave out spin–orbit coupling.", "The remaining notes are on the crystal's structure and ground state.", "r²SCAN puts Cu's and Ag's filled d levels too high, so such a compound's gap is typically 0.6 to 1.1 eV too narrow, and can close."], "caution": "Some of these results are doubtful; see the notes after them.", "values": {"has_imaginary_modes": false, "highest_frequency_cm-1": 336, "optical_frequencies_at_gamma_cm-1": [29, 31, 32, 41, 44, 45, 49, 52, 57, 60, 60, 69, 69, 69, 80, 96, 97, 104, 105, 112, 115, 172, 174, 178, 186, 190, 193, 193, 201, 255, 257, 258, 268, 270, 277, 278, 278, 281, 296, 300, 305, 312, 317, 321, 325], "highest_longitudinal_frequency_at_gamma_cm-1": 336, "frequencies_at_zone_boundary_cm-1": {"q = (0, 0, 1/2)": [15, 15, 22, 22, 35, 35, 41, 41, 47, 47, 53, 53, 59, 59, 70, 70, 78, 78, 98, 98, 101, 101, 114, 114, 174, 174, 190, 190, 196, 196, 197, 197, 257, 257, 263, 263, 275, 275, 279, 279, 296, 296, 307, 307, 314, 314, 324, 324], "q = (1, 0, 0)": [21, 31, 34, 35, 38, 39, 43, 44, 48, 49, 54, 55, 59, 63, 69, 74, 74, 93, 94, 94, 94, 105, 107, 122, 165, 167, 172, 181, 196, 196, 199, 202, 253, 257, 258, 264, 268, 270, 275, 275, 294, 297, 299, 305, 322, 324, 325, 331], "q = (1/2, 1/2, 0)": [24, 29, 34, 37, 39, 43, 44, 49, 50, 54, 55, 57, 61, 62, 68, 72, 77, 83, 85, 94, 103, 105, 112, 118, 164, 168, 172, 179, 192, 195, 197, 199, 245, 258, 261, 264, 272, 276, 278, 282, 283, 288, 305, 308, 312, 318, 320, 329], "q = (1, 0, 1/2)": [25, 25, 36, 36, 37, 37, 44, 44, 48, 48, 53, 53, 62, 62, 68, 68, 81, 81, 94, 94, 101, 101, 117, 117, 167, 167, 179, 179, 196, 196, 199, 199, 258, 258, 263, 263, 266, 266, 275, 275, 296, 296, 302, 302, 322, 322, 329, 329], "q = (1/2, 1/2, 1/2)": [27, 29, 34, 36, 39, 41, 45, 49, 50, 54, 55, 57, 59, 62, 68, 73, 79, 81, 82, 93, 105, 110, 111, 115, 166, 170, 175, 177, 188, 195, 197, 199, 248, 259, 261, 262, 270, 275, 278, 281, 283, 289, 306, 307, 312, 319, 319, 328]}, "dispersion_cm-1": {"(ζ, 0, 0)": {"ζ = 0": [0, 0, 0, 29, 31, 32, 41, 44, 47, 49, 52, 58, 60, 60, 69, 69, 71, 80, 96, 97, 104, 106, 112, 115, 172, 174, 178, 186, 190, 193, 193, 205, 255, 257, 258, 268, 272, 277, 278, 281, 287, 296, 304, 305, 312, 317, 321, 334], "ζ = 1/2*": [13, 21, 28, 32, 36, 36, 39, 45, 47, 47, 52, 57, 60, 62, 67, 72, 73, 85, 95, 96, 101, 105, 110, 120, 168, 172, 178, 178, 192, 194, 199, 202, 255, 257, 261, 263, 268, 274, 277, 279, 291, 296, 301, 304, 318, 320, 325, 333], "ζ = 1": [21, 31, 34, 35, 38, 39, 43, 44, 48, 49, 54, 55, 59, 63, 69, 74, 74, 93, 94, 94, 94, 105, 107, 122, 165, 167, 172, 181, 196, 196, 199, 202, 253, 257, 258, 264, 268, 270, 275, 275, 294, 297, 299, 305, 322, 324, 325, 331]}, "(0, ζ, 0)": {"ζ = 0": [0, 0, 0, 29, 31, 32, 41, 44, 45, 50, 52, 57, 60, 60, 69, 69, 69, 80, 97, 99, 104, 105, 113, 115, 172, 174, 178, 186, 190, 193, 201, 204, 255, 258, 268, 271, 277, 277, 278, 280, 281, 300, 305, 306, 312, 317, 325, 325], "ζ = 1/2*": [26, 27, 33, 38, 40, 41, 44, 49, 50, 53, 55, 57, 59, 66, 69, 72, 73, 85, 87, 92, 101, 107, 113, 117, 166, 169, 170, 176, 193, 195, 197, 199, 251, 254, 258, 268, 269, 276, 277, 281, 286, 287, 305, 308, 314, 315, 324, 327], "ζ = 1": [21, 31, 34, 35, 38, 39, 43, 44, 48, 49, 54, 55, 59, 63, 69, 74, 74, 93, 94, 94, 94, 105, 107, 122, 165, 167, 172, 181, 196, 196, 199, 202, 253, 257, 258, 264, 268, 270, 275, 275, 294, 297, 299, 305, 322, 324, 325, 331]}, "(0, 0, ζ)": {"ζ = 0": [0, 0, 0, 29, 31, 34, 41, 44, 47, 49, 52, 60, 60, 60, 69, 69, 69, 80, 96, 97, 104, 107, 112, 115, 172, 178, 186, 190, 193, 193, 199, 203, 255, 257, 258, 268, 273, 277, 278, 281, 296, 296, 305, 308, 312, 317, 321, 325], "ζ = 1/4*": [9, 9, 19, 26, 27, 37, 42, 44, 46, 47, 53, 57, 58, 60, 68, 71, 73, 80, 96, 98, 103, 105, 113, 115, 172, 176, 188, 190, 194, 194, 198, 201, 256, 257, 260, 266, 273, 277, 278, 280, 296, 296, 306, 308, 313, 316, 322, 325], "ζ = 1/2": [15, 15, 22, 22, 35, 35, 41, 41, 47, 47, 53, 53, 59, 59, 70, 70, 78, 78, 98, 98, 101, 101, 114, 114, 174, 174, 190, 190, 196, 196, 197, 197, 257, 257, 263, 263, 275, 275, 279, 279, 296, 296, 307, 307, 314, 314, 324, 324]}}, "density_of_states": {"bin_width_cm-1": 20, "percent_of_modes": [1, 10, 14, 9, 6, 8, 0, 0, 7, 8, 1, 0, 5, 10, 6, 8, 4]}, "mean_frequency_cm-1": 159, "mean_frequency_by_element_cm-1": {"Ag": 70, "Sb": 112, "S": 226}, "debye_temperature_of_the_mean_frequency_K": 304, "widest_gap_cm-1": 42, "branch_groups": [{"branches": 24, "range_cm-1": [0, 122], "kinetic_energy_percent": {"Ag": 45, "Sb": 40, "S": 15}}, {"branches": 8, "range_cm-1": [164, 207], "kinetic_energy_percent": {"S": 86}}, {"branches": 16, "range_cm-1": [245, 336], "kinetic_energy_percent": {"S": 85, "Sb": 11}}], "zero_point_energy_meV_per_atom": 29.5, "vibrational_free_energy_meV_per_atom": {"50 K": 28, "100 K": 21, "200 K": -4, "298 K": -40, "600 K": -194, "1000 K": -456}, "vibrational_entropy_J_per_K_mol_atoms": {"50 K": 8.3, "100 K": 17.4, "200 K": 30.7, "298 K": 39.7, "600 K": 56.5, "1000 K": 69.1}, "isochoric_heat_capacity_J_per_K_mol_atoms": {"50 K": 10.1, "100 K": 16.3, "200 K": 21.7, "298 K": 23.3, "600 K": 24.5, "1000 K": 24.8}, "isochoric_specific_heat_at_298_K_J_per_g_K": 0.318, "mean_on_site_force_constant_N_per_m": {"Ag": 57, "Sb": 138, "S": 109}, "rms_displacement_along_one_axis_at_298_K_Å": null, "rms_displacement_along_one_axis_at_0_K_Å": {"Ag": 0.058, "Sb": 0.045, "S": 0.058}, "rms_displacement_by_axis_at_298_K_Å": null}, "measured": ["Measured on AgSbS2 (phase not stated): standard entropy 175.1 J/(mol K) (298 K, EMF)."], "structure": {"cell": {"a": 12.797, "b": 4.626, "c": 13.273, "beta": 98.65}, "sites": [["Ag", "4a", 0, 0, 0], ["Ag", "4e", 0, 0.4914, 0.25], ["Sb", "8f", 0.2452, 0.0246, 0.8723], ["S", "8f", 0.1088, 0.3074, 0.4142], ["S", "8f", 0.1439, 0.1524, 0.699]], "relaxed_in": "r²SCAN", "starting_structure": "a calculated one from the Materials Project"}, "ground_state": {"method": "r²SCAN", "program": "dft", "energy_above_hull_meV_per_atom": 0, "magnetic_order": "none"}, "notes_on_the_results": {"notes": ["The zone's boundary is listed only where a wave doubles the cell. The softest mode there has 41% of its kinetic energy on Sb, 35% on Ag and 24% on S.", "In the interpolation, a few waves near zero frequency give 23% of the atoms' mass-weighted mean square displacement when warm. So the displacements at 298 K are unsettled and may be far off, and those at 0 K and the sums at 50 to 200 K are less sure than the rest.", "The remaining notes are on the crystal's structure and ground state.", "The crystal's relaxation began in space group Cc with 16 atoms in the primitive cell, and ended within 0.03 Å of the higher symmetry of space group C2/c.", "Learned potentials relaxed some other structures of this formula and put them higher, and DFT didn't calculate them, so one may still be lower."]}, "run_times": {"this_property": ["r²SCAN single point, 119 runs: from 9 s (16 atoms, 64 k-points) to 43 s (32 atoms, 32 k-points) on 16 vCPUs, summing to 56 min.", "r²SCAN DFPT permittivity and Born charges with their ground state (16 atoms, 40 k-points, further k-points of its own for the field's response): 44 s on 16 vCPUs (AMD EPYC).", "phonopy, phonon spectrum and thermal properties from given force constants (16 atoms): 6 s on 4 vCPUs (AMD EPYC).", "phonopy, phonon density of states from given force constants (16 atoms): 3 s on 4 vCPUs (AMD EPYC).", "phonopy, phonon dispersion from given force constants (16 atoms): 2 s on 4 vCPUs (AMD EPYC).", "Together these used 15 vCPU-hours."]}}